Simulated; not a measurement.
{"formula": "Na2Np2O7", "space_group": "P2_1/c", "property": "relaxed structure and formation energy", "method": {"name": "r²SCAN+U (U = 1 eV on Np)", "program": "dft", "known_error": "On 18 oxides and halides of Np and Pu in our tests, each left out of the fit of its elements' energies, it missed measured formation enthalpies by 0.04 eV per atom on average, but, partly against estimated enthalpies, it put some halides 0.05 to 0.27 too low."}, "notes": ["A learned potential took the relaxation's first steps, and DFT finished it. No distortion of lower symmetry was looked for, except any that an order of spins or orbitals brings, so the crystal may be unstable against one.", "The values with spin–orbit coupling rest on a further run, with no atom moved and the spins started along c. All the others leave it out.", "The hull is built from a list of measured and predicted phases of these elements, in the same method. Most of those were relaxed by a learned potential and then loosely by DFT, which in a few left the potential's cell as it was.", "The energies of the metals with a U, and of O₂, F₂ and Cl₂, each have a shift that is fitted to measured formation enthalpies.", "A label such as O1 counts that element's sites, in the structure's order.", "The formation energy is relative to bcc Na, Np's fitted energy and O₂'s fitted energy.", "The moments on neptunium are the spins alone, without the orbital moment, which opposes the spin and is usually as large or larger. The real moments on neptunium, and their order, may be quite different, or they may vanish.", "Neptunium has no stable isotope, so this crystal is radioactive.", "The formation energy isn't corrected for spin–orbit coupling.", "In our tests on NpO₂ and PuO₂, the gap in r²SCAN+U was 0.9 to 1.4 eV too narrow (against the measured gaps in McCleskey et al., J. Appl. Phys. 113, 013515, 2013).", "With spin–orbit coupling a gap in r²SCAN+U is usually too narrow, so it needn't be nearer the real one than the gap without.", "r²SCAN+U can choose the wrong magnetic order, or give one to a crystal that really has none."], "caution": "Some of these results are doubtful; see the notes after them.", "values": {"formation_energy_eV_per_atom": -2.763, "energy_above_hull_meV_per_atom": 5, "band_gap_eV": 1.82, "gap_is_direct": true, "least_direct_gap_eV": 1.82, "density_g_per_cm3": 6.63, "volume_Å3_per_atom": 14.38, "magnetic_order": "antiferromagnetic", "kind_of_order_is_decided_in_this_method": true, "net_moment_μB_per_formula_unit": 0.0, "band_gap_with_spin_orbit_eV": 1.35, "dimensions_of_bonding": 3, "is_polar": false, "nearest_neighbours_Å": {"Np–O": 1.83, "Na–O": 2.45}, "neighbours": {"Na": "8 O (7 at 2.45 to 2.75 and 1 at 3.12 Å)", "Np": "6 O (2 at 1.83 to 1.84 and 4 at 2.13 to 2.29 Å, the nearest two 179° apart) [NpO₆ octahedron, uneven bonds, angles 72 to 118°]", "O1": "2 Np at 2.13 Å (180° apart) and 2 Na at 3.12 Å", "O2": "3 Np (1 at 2.21, 1 at 2.22 and 1 at 2.29 Å) and 1 Na at 2.75 Å", "O3": "1 Np at 1.84 Å and 3 Na (1 at 2.45, 1 at 2.46 and 1 at 2.63 Å)", "O4": "1 Np at 1.83 Å and 3 Na (1 at 2.46, 1 at 2.57 and 1 at 2.65 Å)"}, "shortest_distances_of_other_pairs_Å": {"Na–Np": 3.61, "Np–Np": 3.66, "Na–Na": 3.77}, "lowest_mixture_of_other_formulas": [{"formula": "Na2NpO4", "space_group": "Pbam", "share_of_atoms": 0.636, "formation_energy_eV_per_atom": -2.627, "structure_is_by_analogy": true}, {"formula": "NpO3", "space_group": "I4/mcm", "share_of_atoms": 0.364, "formation_energy_eV_per_atom": -2.846, "structure_is_by_analogy": true}], "energy_above_that_mixture_meV_per_atom": -56}, "measured": ["Measured on Na2Np2O7 (phase not stated): formation enthalpy -2.7268 eV/atom (298.15 K).", "Measured on Na2Np2O7 (phase not stated): formation enthalpy -2894 kJ/mol (298.15 K)."], "structure": {"cell": {"a": 6.293, "b": 7.844, "c": 6.906, "beta": 111.86}, "sites": [["Na", "4e", 0.497, 0.1203, 0.7628], ["Np", "4e", 0.0035, 0.1227, 0.2759], ["O", "2a", 0, 0, 0], ["O", "4e", 0.0268, 0.1385, 0.615], ["O", "4e", 0.3116, 0.6364, 0.3287], ["O", "4e", 0.3159, 0.1138, 0.3806]], "relaxed_in": "r²SCAN+U (U = 1 eV on Np)", "before_relaxation": {"source": "a guess, made by putting other elements into another crystal's structure, and relaxing or resizing it with learned potentials", "space_group": "P2_1/c", "cell": {"a": 6.47, "b": 7.819, "c": 6.829, "beta": 110.69}, "sites": [["Na", "4e", 0.4934, 0.1208, 0.7518], ["Np", "4e", 0.0017, 0.1198, 0.2754], ["O", "2a", 0, 0, 0], ["O", "4e", 0.0207, 0.1404, 0.6101], ["O", "4e", 0.3055, 0.6325, 0.3255], ["O", "4e", 0.3071, 0.113, 0.3756]]}}, "notes_on_the_results": {"notes": ["Through its 8 O, Na shares edges with 6 Na and 5 Np, and corners with 1 Na and 1 Np. Through its 6 O, Np shares edges with 5 Na and 1 Np, and corners with 1 Na and 5 Np (Np–O–Np 125 to 180°).", "The crystal lies 5 meV per atom above another structure of this formula, one built by analogy with a form of Na₂U₂O₇, in space group C2/m. That structure has a formation energy of −2.768 eV per atom and 14.2 Å³ per atom, and is listed with 22 atoms in its primitive cell. On its own mesh of k-points, that structure's gap is 1.6 eV in r²SCAN+U (a full calculation may find another magnetic order, and a gap that differs by about 1 eV).", "The relaxed crystal is itself among the listed phases, one built by analogy with a form of Na₂U₂O₇.", "Occupations of the f shells' natural orbitals, out of 1 for each spin, with U = 1 eV on Np: Np, majority 1.00, 0.58, 0.26, 0.25, 0.17, 0.12, 0.08 and minority 0.52, 0.22, 0.21, 0.14, 0.10, 0.08, 0.01. These 5f orbitals are found without spin–orbit coupling, which would mix them, so the real states are combinations of them.", "The electrons with a U may settle in several states, and this is the lowest that a search found in this cell.", "The band gap is direct, at Γ. The conduction bands are as low at the zone-boundary point k = (0.5, 0, 0), to within 0.01 eV. Here k is in the reciprocal axes of the conventional cell."]}, "run_times": {"relaxation_and_ground_state": ["The learned potential PET-OMat, first guess at the structure, which DFT may not use (22 atoms): 8 s on 4 vCPUs (Intel Xeon).", "r²SCAN+U single point, 13 runs (22 atoms): from 35 s (20 k-points, light settings) to 2.2 min (20 k-points, spin-polarised, light settings) on 4 vCPUs (Intel Xeon), summing to 22 min.", "r²SCAN+U single point, 13 runs (spin-polarised): from 16 s (44 atoms, 12 k-points, light settings) to 8.0 min (22 atoms, 120 k-points) on 16 vCPUs, summing to 16 min.", "r²SCAN+U search for the lowest filling of the orbitals, 2 runs (22 atoms, 8 k-points, spin-polarised, light settings): 55 to 81 s each on 4 vCPUs (Intel Xeon).", "r²SCAN+U relaxation (22 atoms, 36 k-points, spin-polarised, 9 steps): 81 s on 16 vCPUs (AMD EPYC).", "r²SCAN+U single point with band energies, 3 runs (22 atoms, spin-polarised): from 20 s (20 k-points, bands at 14 k-points) to 1.9 min (120 k-points, bands at 98 k-points) on 16 vCPUs (AMD EPYC), summing to 3.3 min.", "r²SCAN+U+SOC single point with band energies, 2 runs (22 atoms, 20 k-points): 1.7 min (bands at 14 k-points) and 13 min (with a search for the band edges over many further k-points) on 16 vCPUs (AMD EPYC).", "Together these used 11 vCPU-hours."]}}